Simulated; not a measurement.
{"formula": "Cs3Ac2NpSe6", "space_group": "C2/m", "property": "magnetic ordering temperature, exchange couplings and magnons", "method": {"name": "r²SCAN+rVV10 fit to collinear orders' energies, with a classical Monte Carlo", "program": "The DFT code and UppASD 6.0.2", "known_error": "Our tests had too few crystals with such spins to give its error."}, "notes": ["These values belong to the calculated collinear order, which may well not be the real one, and another order would have others.", "The couplings are from the energies of collinear orders, with the relaxed crystal held. 10 runs were made, in cells of up to 24 atoms. The k-meshes have 12 to 18 points.", "The Curie–Weiss temperature is much rougher than an ordering temperature, and can have the wrong sign where couplings compete.", "With the same couplings, quantum spins S would have mean-field and Curie–Weiss temperatures (S + 1)/S times as large as these classical ones.", "The remaining notes are on the crystal's structure and ground state.", "A partly filled 5f shell has several states in r²SCAN, and a calculation can end in one that is up to 0.1 eV per atom above the lowest, with another gap and another ranking of the magnetic orders.", "The ground state's moments on neptunium are the spins alone, without the orbital moments that spin–orbit coupling brings. The real moments on neptunium, and their order, may be quite different, or they may vanish.", "r²SCAN puts the filled 5f levels of neptunium too high and the empty ones too low, so the real gap may be much wider than r²SCAN's.", "With spin–orbit coupling a gap in r²SCAN+rVV10 is usually too narrow, so it needn't be nearer the real one than the gap without.", "r²SCAN+rVV10 can choose the wrong magnetic order, or give one to a crystal that really has none."], "caution": "Some of these results are doubtful; see the notes after them.", "structure": {"cell": {"a": 7.821, "b": 13.545, "c": 8.738, "beta": 107.34}, "sites": [["Cs", "2a", 0, 0, 0], ["Cs", "4g", 0, 0.3309, 0], ["Ac", "4h", 0, 0.1663, 0.5], ["Np", "2d", 0, 0.5, 0.5], ["Se", "4i", 0.2448, 0, 0.6969], ["Se", "8j", 0.2257, 0.3397, 0.6955]], "relaxed_in": "r²SCAN+rVV10", "starting_structure": "a calculated one from the Alexandria database"}, "values": {"neel_temperature_K": null}, "ground_state": {"method": "r²SCAN+rVV10", "program": "dft", "energy_above_hull_meV_per_atom": 6, "magnetic_order": "antiferromagnetic"}, "notes_on_the_results": {"notes": ["Because of the f moments of Np, none of the figures below is given as a value.", "They are fitted to E = −Σ J e·e over pairs of unit vectors, so a positive J favours parallel spins. There are 3 couplings, out to 8.7 Å, which take in those of longer bonds. The fit misses the energies by 0.00 meV per spin, where those energies span 0.13 meV per spin. The spins are Np 4.0 μB, by the orders' net moments. Spin–orbit coupling is left out, and the functional describes the f moments of Np badly, so what follows may be far from the truth.", "The chief couplings in meV, each with the first atom's number of such neighbours and how their spins lie: Np–Np −0.03 (4 at 7.82 Å, half opposed), −0.02 (2 at 7.82 Å, opposed), 0.00 (2 at 8.74 Å, parallel).", "All of one atom's couplings add up to: Np +0.05 meV. In such a sum each counts as positive where it favours this order. In the model, parallel spins lie 0.11 meV per spin above this order, with the structure held.", "Cooled in UppASD, the model ends in a spiral or canted state, 0.02 meV per spin below this order. That gain is 47.7% of the cooled state's energy. In that state the Np–Np pairs at 7.82 Å that are parallel in this order have a mean cosine of −0.75, and the Np–Np pairs at 7.82 Å that are opposed in this order have a mean cosine of −0.32.", "In a classical Monte Carlo (UppASD) the cooled state orders at 0.16 K, against 0.37 K in mean field. That state isn't the collinear order that was calculated. The Curie–Weiss temperature is −0.62 K for these classical spins.", "The remaining notes are on the crystal's structure and ground state.", "The ground state's band edges weren't searched for again with spin–orbit coupling, so its gap with that may be too wide."]}, "run_times": {"this_property": ["r²SCAN+rVV10 single point, 10 runs (24 atoms, spin-polarised): from 58 s to 15 min (both of those: 12 k-points) on 16 vCPUs, summing to 60 min.", "UppASD, classical Heisenberg Monte Carlo temperature scan with the model's ground state (2 spins and 8 couplings per cell, supercells of some thousands of spins): 30 s on 16 vCPUs (AMD EPYC).", "Together these used 16 vCPU-hours."]}}